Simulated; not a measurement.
{"formula": "Na2HfSi2O7", "space_group": "P-1", "property": "lattice thermal conductivity", "of": {"temperature_K": 300}, "method": {"name": "the phonons' Boltzmann equation with three-phonon, four-phonon and isotope scattering, and wave-like tunnelling between branches, on forces from r²SCAN", "program": "The DFT code, phono3py 4.13 and FourPhonon 1.3, with our own scripts for the force constants", "known_error": "In our test of r²SCAN near 300 K on 44 crystals that are bonded in three dimensions, it lay typically 13% above single crystals' measured values and 50% above polycrystals', and one in ten was off by a factor of 2."}, "notes": ["The crystal is taken as perfectly ordered, and any mixing of its elements on one kind of site, as in a solid solution, would usually lower the conductivity, and greatly if their masses differ widely.", "The conductivity is a mean over directions, for the perfect lattice as it is at 0 K, whether or not that survives to this temperature.", "The force constants were fitted to the forces in 142 randomly displaced supercells, with Born charges found by perturbation theory with r²SCAN.", "The strongest bonds set the cubic forces' share, which says little of a loosely held atom.", "The carriers' medians are weighted by the heat that each mode carries, and that of the free path needn't be the product of the other two. These medians follow whichever modes still carry the heat, so more scattering can raise them.", "Branches are counted from the lowest at each wavevector.", "The phonons' mesh has 245 wavevectors, and a listed mode's share of the heat is that of all its equivalent wavevectors together. The modes nearest Γ also stand for the longer waves that the mesh misses, so their shares, and those of the lowest frequencies, depend on the mesh. The four-phonon rates are sampled at random, so the lifetime and share of a mode that is scattered mostly that way can be far off.", "Tunnelling between branches is in the conductivity, and is left out of the shares of the heat and of the medians.", "An element's sites are numbered in the order in which the structure lists them.", "Wavevectors q are in the reciprocal axes of the conventional cell.", "The values leave out spin–orbit coupling.", "The remaining notes are on the crystal's structure and ground state.", "The gap in r²SCAN is typically 20 to 30% too narrow, by our tests."], "structure": {"cell": {"a": 5.43, "b": 6.558, "c": 8.839, "alpha": 70.98, "beta": 87.72, "gamma": 86.04}, "sites": [["Na", "2i", 0.2399, 0.3875, 0.1057], ["Na", "2i", 0.2604, 0.1539, 0.5072], ["Hf", "2i", 0.2783, 0.7925, 0.2725], ["Si", "2i", 0.1867, 0.5606, 0.6643], ["Si", "2i", 0.2737, 0.8516, 0.8549], ["O", "2i", 0.0363, 0.0092, 0.7863], ["O", "2i", 0.0978, 0.5062, 0.326], ["O", "2i", 0.2196, 0.6139, 0.8348], ["O", "2i", 0.2167, 0.7804, 0.5138], ["O", "2i", 0.3218, 0.7849, 0.0438], ["O", "2i", 0.3879, 0.3713, 0.6627], ["O", "2i", 0.4738, 0.0701, 0.2463]], "relaxed_in": "r²SCAN", "starting_structure": "a calculated one from the Materials Cloud three-dimensional crystals database, as copied in the data set Massive Atomic Diversity"}, "values": {"conductivity_W_per_m_K": 2.0, "conductivity_by_axis_W_per_m_K": {"a": 2.2, "b": 2.0, "c": 1.9}, "principal_conductivities_W_per_m_K": [1.8, 2.1, 2.3], "isotopically_pure_conductivity_W_per_m_K": 2.1, "conductivity_in_100_nm_grains_W_per_m_K": 1.8, "conductivity_by_axis_within_one_100_nm_grain_W_per_m_K": {"a": 1.9, "b": 1.7, "c": 1.7}, "frequency_below_which_heat_is_carried_in_100_nm_grains_cm-1": {"50%": 65, "90%": 388}, "percent_of_heat_by_the_lowest_three_branches_in_100_nm_grains": 64, "lattice_thermal_diffusivity_mm2_per_s": 0.86, "isochoric_heat_capacity_MJ_per_m3_K": 2.37, "heat_carriers": {"median_free_path_nm": 13, "median_speed_km_per_s": 3.1, "median_lifetime_ps": 3.6, "percent_of_heat_capacity_that_carries_half_the_heat": 0.78}, "frequency_below_which_heat_is_carried_cm-1": {"50%": 60, "90%": 345}, "percent_of_heat_by_frequency_cm-1": {"0 to 50": 40, "50 to 100": 36, "100 to 150": 4, "150 to 200": 3, "200 to 250": 3, "250 to 300": 2, "300 to 350": 2, "350 to 400": 2, "400 to 450": 1, "450 to 500": 3, "over 500": 4}, "percent_of_heat_by_branch": {"1": 28, "2": 30, "3": 12, "4": 6, "5": 1, "6": 0, "7 to 72": 23}, "modes_that_carry_the_most_heat": [{"branch": 2, "at": "q = (0, 1/7, 0)", "equivalent_wavevectors": 2, "frequency_cm-1": 32, "speed_km_per_s": 4.0, "lifetime_ps": 20, "percent_of_heat": 3.9}, {"branch": 1, "at": "q = (0, 1/7, 0)", "equivalent_wavevectors": 2, "frequency_cm-1": 25, "speed_km_per_s": 4.1, "lifetime_ps": 17, "percent_of_heat": 3.4}, {"branch": 2, "at": "q = (1/7, 0, 0)", "equivalent_wavevectors": 2, "frequency_cm-1": 36, "speed_km_per_s": 3.8, "lifetime_ps": 13, "percent_of_heat": 2.9}, {"branch": 2, "at": "q = (0, 0, 1/5)", "equivalent_wavevectors": 2, "frequency_cm-1": 27, "speed_km_per_s": 3.3, "lifetime_ps": 18, "percent_of_heat": 2.4}, {"branch": 1, "at": "q = (1/7, 0, 0)", "equivalent_wavevectors": 2, "frequency_cm-1": 25, "speed_km_per_s": 3.2, "lifetime_ps": 16, "percent_of_heat": 2.3}, {"branch": 1, "at": "q = (0, 0, 1/5)", "equivalent_wavevectors": 2, "frequency_cm-1": 21, "speed_km_per_s": 4.0, "lifetime_ps": 9.4, "percent_of_heat": 1.9}, {"branch": 3, "at": "q = (0, 1/7, 0)", "equivalent_wavevectors": 2, "frequency_cm-1": 42, "speed_km_per_s": 5.3, "lifetime_ps": 5.3, "percent_of_heat": 1.7}, {"branch": 3, "at": "q = (1/7, 0, 0)", "equivalent_wavevectors": 2, "frequency_cm-1": 50, "speed_km_per_s": 5.3, "lifetime_ps": 4.0, "percent_of_heat": 1.6}], "heat_capacity_weighted_anharmonic_linewidth_percent_of_frequency": 3.8, "cubic_forces_at_classical_thermal_displacements_percent_of_harmonic": 14, "four_phonon_percent_of_heat_carrying_phonons_scattering": 17, "tunnelling_percent_of_conductivity": 22}, "ground_state": {"method": "r²SCAN", "program": "dft", "energy_above_hull_meV_per_atom": 0, "magnetic_order": "none"}, "notes_on_the_results": {"notes": ["The direction of the lowest principal value lies 39° from c.", "The conductivity would be 18% higher without four-phonon scattering, and unchanged in the relaxation-time approximation.", "Our own correction for the longest sound waves, which phono3py's mesh samples poorly, gives 13% of the conductivity.", "The grains' walls are taken to scatter every phonon. The conductivity in grains includes 0.46 W/(m K) of tunnelling, which was calculated again with the walls' scattering added to the modes' widths. The values by axis within one grain include tunnelling.", "Tunnelling isn't calculated again for the mean values without four-phonon scattering and with one isotope of each element, but is held at 0.46 W/(m K).", "By the fitted force constants, the lowest optical mode at Γ is 58 cm⁻¹, with 46% of its kinetic energy on O (18% on O1 and 10% on O5), 35% on Hf and 14% on Na (13% on Na1); and the lowest mode of the waves that double the cell, at q = (1/2, 1/2, 0), is 36 cm⁻¹, with 44% of its kinetic energy on O (11% on O5), 36% on Hf and 16% on Na (15% on Na1). Under 40 cm⁻¹ the fit can be off by tens of cm⁻¹, and can hide a weak instability. A mode can be low because its atoms are heavy, so these shares needn't show which atom is held most loosely.", "A separate calculation of its harmonic spectrum, by frozen waves, found no imaginary mode at its own wavevectors."]}, "run_times": {"this_property": ["Drawing of randomly displaced supercells: 4 s on 4 vCPUs (AMD EPYC).", "r²SCAN single point, 142 runs: from 6 s (72 atoms, 4 k-points) to 31 s (120 atoms, 6 k-points) on 16 vCPUs, summing to 30 min.", "r²SCAN single point, 4 runs: from 19 s to 21 s (both of those: 96 atoms, 2 k-points) on 4 vCPUs (AMD EPYC), summing to 78 s.", "r²SCAN DFPT permittivity and Born charges with their ground state (24 atoms, 45 k-points, further k-points of its own for the field's response): 23 s on 16 vCPUs (AMD EPYC).", "phono3py and FourPhonon, phonon Boltzmann transport with three-phonon scattering and randomly sampled four-phonon processes, after a fit of force constants to given forces (24 atoms, 245 three-phonon q-points): 19 min on 16 vCPUs (Intel Xeon).", "Together these used 13 vCPU-hours."]}}